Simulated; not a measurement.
{"formula": "PuTiO3Cl", "space_group": "C2/m", "property": "Bader charges", "method": {"name": "r²SCAN+U (U = 1 eV on Pu and 1.4 eV on Ti), with Bader's analysis of the density", "program": "our DFT code", "known_error": "In our tests on over 100 crystals, our DFT code's and VASP's mean charges of an element differed by 0.01 e in the median, and by about 0.3 e at most, in perchlorates, where our DFT code's match a calculation with all the electrons."}, "notes": ["A Bader charge is not an oxidation state: in a salt it's usually smaller, and in an alloy it also counts how the atoms share the space.", "Our own script averages the atoms' charges, and gives any maximum of the density on a bond between two like atoms of a non-metal or metalloid to those atoms.", "The values leave out spin–orbit coupling.", "The remaining notes are on the crystal's structure and ground state.", "With spin–orbit coupling a gap in r²SCAN+U is usually too narrow, so it needn't be nearer the real one than the gap without.", "r²SCAN+U can choose the wrong magnetic order, or give one to a crystal that really has none."], "caution": "The crystal's structure or ground state is in some doubt; see the notes after the results.", "values": {"mean_charges_e": {"Pu": 2.14, "Ti": 2.38, "O": -1.26, "Cl": -0.75}, "mean_basin_volumes_Å3": {"Pu": 18.9, "Ti": 7.0, "O": 13.9, "Cl": 27.9}}, "structure": {"cell": {"a": 9.791, "b": 3.937, "c": 10.331, "beta": 106.62}, "sites": [["Pu", "4i", 0.2224, 0, 0.2042], ["Ti", "4i", 0.3782, 0, 0.5629], ["O", "4i", 0.1683, 0, 0.4418], ["O", "4i", 0.3505, 0, 0.7354], ["O", "4i", 0.4233, 0, 0.3816], ["Cl", "4i", 0.1119, 0, 0.9011]], "relaxed_in": "r²SCAN+U (U = 1 eV on Pu and 1.4 eV on Ti)", "starting_structure": "a guess, made by putting other elements into another crystal's structure, and relaxing or resizing it with learned potentials"}, "ground_state": {"method": "r²SCAN+U", "program": "our DFT code", "energy_above_hull_meV_per_atom": 0, "magnetic_order": "ferromagnetic", "kind_of_order_is_decided_in_this_method": false}, "notes_on_the_results": {"notes": ["The remaining notes are on the crystal's structure and ground state.", "The ground state's moments on plutonium are the spins alone, without the orbital moments that spin–orbit coupling brings. The real moments on plutonium, and their order, may be quite different, or they may vanish.", "The magnetic order is undecided, since the lowest states are too close to rank with confidence.", "The gap depends on the order: in r²SCAN+U and on the same k-points, another state, with opposed spins and no net moment, has a gap that is 0.05 eV wider."]}, "run_times": {"this_property": ["Our DFT code, r²SCAN+U single point with Bader charges (12 atoms, 320 k-points, spin-polarised): 32 s on 16 vCPUs (AMD EPYC)."]}}